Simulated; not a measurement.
{"formula": "SrCaNI", "space_group": "R3m", "property": "spin–orbit splittings at the band edges", "method": {"name": "r²SCAN with spin–orbit coupling", "program": "dft", "known_error": "In our tests on 11 semiconductors with no atom heavier than tellurium, r²SCAN's split-off energies were typically 5% under the measured ones (in Carrier and Wei, arXiv:cond-mat/0403409), while its gaps are usually too narrow, and its spin splittings have had only one test against measurement (Sakano et al., arXiv:1205.3005)."}, "notes": ["The bands, and so the gap, were made self-consistent with spin–orbit coupling, with no atom moved.", "Coordinates of k are in the reciprocal axes of the conventional cell.", "The remaining notes are on the crystal's structure and ground state.", "The gap in r²SCAN+rVV10 is typically 20 to 30% too narrow, by our tests."], "values": {"r²SCAN_gap_without_the_coupling_eV": 2.48, "r²SCAN_gap_with_the_coupling_eV": 2.47, "valence_top_at": "near k = (0.31, 0.31, 1.5)", "conduction_bottom_at": "zone-boundary point k = (0, 0.5, 1)", "valence_spin_splitting_meV": 23, "conduction_spin_splitting_meV": 0, "conduction_spin_splitting_coefficient_α_eV_Å": "under 0.05"}, "structure": {"cell": {"a": 3.889, "c": 22.394}, "sites": [["Sr", "3a", 0, 0, 0], ["Ca", "3a", 0, 0, 0.4453], ["N", "3a", 0, 0, 0.7264], ["I", "3a", 0, 0, 0.2185]], "relaxed_in": "r²SCAN+rVV10", "starting_structure": "a calculated one from the Alexandria database"}, "ground_state": {"method": "r²SCAN+rVV10", "program": "dft", "energy_above_hull_meV_per_atom": 14, "magnetic_order": "none"}, "notes_on_the_results": {"notes": ["Without the coupling, neither edge is a threefold level that lies clear of the other bands, so no split-off energy is given.", "Spins at the valence edge: the band's two branches lie 23 meV apart. The edge is a valley away from the k-points at which time reversal makes them meet, so it has no linear coefficient.", "Spins at the conduction edge: the band's two branches lie within 1 meV of each other. Near the zone-boundary point k = (0, 0.5, 1) they have no splitting that is linear in k, or one with a coefficient under 0.05 eV Å. The fit gives about 0.013, which is too small to be resolved here."]}, "run_times": {"this_property": ["r²SCAN single point, 2 runs (4 atoms): 3 s (100 k-points) and 7 s (400 k-points) on 4 vCPUs.", "r²SCAN single point with band energies, 3 runs (4 atoms, 100 k-points): from 4 s (bands at 29 k-points) to 9 s (bands at 81 k-points) on 4 vCPUs, summing to 17 s.", "r²SCAN+SOC single point with band energies (4 atoms, 100 k-points, with a search for the band edges over many further k-points): 14 s on 16 vCPUs (Intel Xeon).", "Together these used 5.5 vCPU-minutes."]}}